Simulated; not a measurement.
{"formula": "ZrMo2Fe9", "space_group": "R-3m", "property": "magnetic ground state among collinear orders", "method": {"name": "r²SCAN", "program": "dft", "known_error": "On metals of V to Ni other than oxides and halides in our tests, it told rightly whether a magnet has a net moment or is an antiferromagnet in 82 of 96, made strong magnets' net moments 14% too large on average, and gave moments to 13 of 22 that have no magnetic order. Its competing phases and elements may have used any of our builds. Put on one zero, their energies agreed within 0.13 meV per atom in nine of ten, but about one magnetic run in fifty ended in another state."}, "notes": ["The moments are spins alone, and a site's is that within a sphere whose radius is about 0.4 of its atom's shortest bond.", "A label such as Fe1 counts that element's sites, in the structure's order.", "The polarisation is averaged over about 0.1 eV.", "Moments that are too large can reverse the polarisation's sign, as they do in iron.", "r²SCAN puts the magnetic metals Cr, Fe and Co too low in energy beside many of their compounds, so one that has been made can seem unstable, most of all where that element is among its competing phases.", "In our tests r²SCAN made most magnetic metals' net moments too large, a few by over half. A weak moment can be several times too large, and even a large one may not be real."], "caution": "Some of these results are doubtful; see the notes after them.", "structure": {"cell": {"a": 4.84, "c": 23.6}, "sites": [["Zr", "3a", 0, 0, 0], ["Mo", "6c", 0, 0, 0.1479], ["Fe", "3b", 0, 0, 0.5], ["Fe", "6c", 0, 0, 0.333], ["Fe", "18h", 0.1656, 0.8344, 0.248]], "relaxed_in": "r²SCAN", "starting_structure": "a calculated one from the Alexandria database"}, "values": {"magnetic_order": "ferromagnetic", "kind_of_order_is_decided_in_this_method": true, "net_moment_μB_per_formula_unit": 20.86, "magnetisation_T": 1.52, "site_moments_μB": {"Zr": -0.49, "Mo": -0.13, "Fe1": 2.45, "Fe2": 2.61, "Fe3": 2.6}, "spin_polarisation_at_fermi_level_percent": 21, "list_of_orders": [{"order": "parallel spins", "energy_meV_per_magnetic_atom": 0}, {"order": "spins opposed in half of the Fe1–Fe3 pairs at 2.38 Å, none of the Fe2–Fe3 pairs at 2.44 Å and none at 2.46 Å", "energy_meV_per_magnetic_atom": 9.2}, {"order": "spins opposed in half of the Fe1–Fe3 pairs at 2.38 Å, half of the Fe2–Fe3 pairs at 2.44 Å and half at 2.46 Å", "energy_meV_per_magnetic_atom": 132}, {"order": "spins opposed in all of the Fe1–Fe3 pairs at 2.38 Å, all of the Fe2–Fe3 pairs at 2.44 Å and none at 2.46 Å", "energy_meV_per_magnetic_atom": 233}]}, "ground_state": {"method": "r²SCAN", "program": "dft", "energy_above_hull_meV_per_atom": 127}, "notes_on_the_results": {"notes": ["By their coarse meshes of k-points, the list's energies can be several meV off.", "The opposed moments on Zr are too small to count in the order's name, and over 0.5 μB they would make it ferrimagnetic.", "This is the lowest state found from 16 collinear starts. The list's distances and energies, per Fe, are from rougher runs with fewer k-points, on the structure relaxed from parallel spins. With the two compared states relaxed and with the full k-points, the best other state lies 7.3 meV per Fe higher. The list leaves out further states, from +136 up."]}}